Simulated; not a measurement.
{"capacitor": "A film of polar (Pca2₁) Hf₀.₅Zr₀.₅O₂ (001), 8 cation planes thick, at +1% strain, between Mo(110) electrodes", "model": "It's a periodic stack at 0 K, which starts as one domain with abrupt, coherent interfaces, though the search may move their outermost anions. One slab of the electrode joins the film's top to the next image's bottom, which shorts the capacitor. The cell's area is 80.8 Å², each plane has 6 of the film's cations, and the electrodes are strained onto it. The alloy is one ordered arrangement, with the same composition in every layer, so its gap can differ from a random alloy's. The strain is biaxial, and counted from the stress-free polar bulk. Below, the bulk is a crystal that is held at the film's lattice in the plane, and relaxed across it. Unless a change is named, the film starts stoichiometric, with each face ending in half of a plane of O, one for each outermost cation. Polarisation is counted from the cubic fluorite's, with every O kept between its two planes of cations.", "method": "Plane-wave PAW DFT in VASP 6.6.1 at 520 eV, with 2 irreducible k-points, Gaussian smearing of 0.15 eV and no spin. For each face the learned potential PET-MAD proposed structures, from a basin-hopping search of the registry and the outermost atoms' places, at one orientation of the electrode. Where it found several low ones, they were ranked by three DFT steps each, in a film of 6 cation planes whose middle was held as in the bulk. The whole stack's atoms and its third cell vector were then relaxed in r²SCAN+rVV10, with PET-MAD proposing the steps. Every other method is a single point on that structure. A barrier is the distance from the Fermi level to the film's band edge, extrapolated to its outermost cations along the straight line of the electrostatic potential at its middle's atoms, whose slope is the field. In a polar (001) fluorite that line is fitted with a tail from each face, which falls to 31% a plane, so its field is the one that the middle would have without the faces' distortions. r²SCAN+rVV10's edges are those of a crystal that repeats the film's middle, on a Γ-centred mesh and without spin–orbit coupling. Each other method's edges are those, moved by its difference from r²SCAN+rVV10 in the bulk. r²SCAN+rVV10, PBEsol, LDA and RPBE, whose gaps are too small, are each self-consistent in the whole stack, as is TASK, whose gap is wider. The values with HSE06's edges keep r²SCAN+rVV10's potential and Fermi level in the stack. The polarisation is the Berry phase of the crystal that repeats the middle, and the displacement field adds the electrons' response to the film's field, by PBEsol's optical permittivity. A layer's offset is null where it lacks a fifth or more of the bulk's anions. A contact is a pair within 1.2 times the sum of its covalent radii, and isn't a bond where anions lie between two metals.", "known_errors": "These ideal interfaces miss our marks against measured ones, which are rough, oxidised and full of defects. Our 52 barriers with HSE06's edges are a mean of 0.6 eV (28%) off, counting three that we couldn't calculate as wholly wrong, and their changes between electrodes 0.47 eV (94%), with 71% of signs right. In GaN the Fermi level always came out too near the valence band, by up to 1.2 eV. In our own tests, HSE06 in the whole stack differed from its edges alone by a mean of 0.15 eV, and by up to 0.7 (25%). An electrode twice as thick moved two stacks' barriers by up to 0.07 eV (3%), and Quantum ESPRESSO matched VASP's PBEsol barriers to a mean of 0.01 eV (under 1%). The barriers' changes on switching also miss our mark. Eight are a mean of 0.7 eV (130%) from measured ones, which is worse than guessing no change. SrRuO₃'s screening length on BaTiO₃ is 2.1 and 3.4 times two measured ones. An electrode twice as thick moved two stacks' changes by 0.05 eV (14 and 10%). Faces of nearly the same energy can have very different barriers, and the search can miss a lower one. Between HfO₂, Hf₀.₅Zr₀.₅O₂ and ZrO₂ on one electrode, beyond the usual shift between those films, 30% of the barriers differed by over 0.25 eV (14% of their mean), and the worst by 2.5 eV, which can reverse the change on switching. So such a difference may come from the face that was found, and not from the film or electrode.", "numerical_checks": "The relaxation took 6 DFT points, and left a largest force of 0.015 eV/Å. With the faces' tails fitted, r²SCAN+rVV10's voltage across the film, as the top's barrier less the bottom's, is -0.21 V, where a plain line gives -0.39. A single point with spin ended with no moment over 0.05 µB. A finer k-mesh moves PBEsol's barriers by up to 0.014 eV (0.4% of its gap), and the voltage across the film from -0.173 to -0.157 V (by 9%).", "the_film's_bulk": {"lattice": "held at the film's in the plane", "atoms_in_its_cell": 12, "that_cell's_r²SCAN+rVV10_edges_A": [5.298, 5.085, 5.026], "angles_deg": [90.0, 90.0, 90.0], "gaps_eV": {"r²SCAN+rVV10": 4.57, "PBEsol": 4.01, "LDA": 3.96, "RPBE": 4.12, "TASK": 5.3, "HSE06": 5.73}, "the_polar_phase's_r²SCAN+rVV10_polarisation_across_the_film_uC_per_cm2": 51.4, "its_PBEsol_optical_permittivity": 5.21}, "the_electrodes": {"crystal": "bcc Mo", "face": "Mo(110)", "r²SCAN+rVV10_bulk_a_b_c_A": [3.14, 3.14, 3.14], "principal_strains_to_fit_the_film_percent": [3.6, 1.7], "atomic_planes": 5, "atoms_in_its_first_plane": {"Mo": 11}}, "on_switching": {"about": "The downward state is the upward one inverted. Each polarity has its own lowest interfaces, so these include any change in their bonding or registry, which a real electrode may not follow. The effective screening length is ε₀ times the barrier's change over the displacement field's, and is negative where that bonding outweighs the imperfect screening.", "either_electrode": {"electron_barrier_with_the_polarisation_pointing_away_less_towards_it_eV": {"r²SCAN+rVV10": 0.21, "PBEsol": 0.17, "LDA": 0.17, "RPBE": 0.17, "TASK": 0.24, "the_methods_agree_in_sign": "yes", "PBEsol_on_a_finer_k-mesh": 0.16}, "r²SCAN+rVV10_effective_screening_length_A": 0.02}}, "polarised_upwards": {"outcome": "It stays polar, with 96% of the bulk's polarisation across its middle.", "between_the_outermost_cation_planes_A": 17.43, "barriers_at_the_bottom_and_top_eV": {"HSE06's edges on r²SCAN+rVV10's line-up": {"for_electrons": [1.94, 1.72], "for_holes": [3.82, 4.04]}, "r²SCAN+rVV10": {"for_electrons": [1.51, 1.29], "for_holes": [3.09, 3.31]}, "PBEsol": {"for_electrons": [1.27, 1.1], "for_holes": [2.77, 2.94]}, "LDA": {"for_electrons": [1.22, 1.05], "for_holes": [2.77, 2.94]}, "RPBE": {"for_electrons": [1.33, 1.16], "for_holes": [2.82, 2.99]}, "TASK": {"for_electrons": [1.82, 1.57], "for_holes": [3.52, 3.76]}, "PBEsol_on_a_finer_k-mesh": {"for_electrons": [1.27, 1.11], "for_holes": [2.77, 2.93]}}, "upward_field_in_the_film_MV_per_cm": {"r²SCAN+rVV10": -1.2, "PBEsol": -1.0, "LDA": -1.0, "RPBE": -1.0, "TASK": -1.4}, "r²SCAN+rVV10_in_the_middle": {"upward_polarisation_of_its_structure_at_no_field_uC_per_cm2": 49.1, "upward_displacement_field_uC_per_cm2": 48.5, "strain_across_the_film_percent": -0.1}, "r²SCAN+rVV10_cation_planes_from_the_bottom": {"height_A": [0.0, 2.48, 5.0, 7.52, 10.03, 12.54, 15.06, 17.43], "cations'_offset_above_their_layer's_anions_A": [null, 0.26, 0.27, 0.27, 0.28, 0.27, 0.29, null], "that_offset_in_the_bulk_A": [0.28, 0.28, 0.28, 0.28, 0.28, 0.28, 0.28, 0.28], "states_at_the_Fermi_level_per_eV_and_cation": [0.098, 0.0061, 0.00035, 3.3e-05, 7.6e-05, 0.0011, 0.012, 0.17], "cations'_mean_Bader_charge_e": [2.44, 2.67, 2.67, 2.67, 2.67, 2.67, 2.66, 2.28]}, "r²SCAN+rVV10_interfaces": {"bottom": {"outermost_cations_to_the_electrode's_first_plane_A": 2.76, "that_plane's_buckling_A": 0.27, "outermost_non-metals'_heights_beyond_those_cations_A": {"O": [1.13, 1.16, 1.2, 1.33, 1.34, 1.47]}, "contacts_from_the_film_to_the_electrode": [{"pair": "O–Mo", "per_nm2": 18.6, "shortest_and_mean_A": [2.06, 2.19]}, {"pair": "Hf–Mo", "per_nm2": 12.4, "shortest_and_mean_A": [2.92, 3.4]}, {"pair": "Zr–Mo", "per_nm2": 13.6, "shortest_and_mean_A": [2.93, 3.4]}], "Bader_charge_of_the_electrode's_nearer_half_e_per_nm2": 2.98, "outermost_non-metals'_mean_Bader_charges_e": {"O": -1.24}, "search": "PET-MAD relaxed 192 structures, and DFT tried 4. In J/m² over the chosen one they had 0.00, 0.06, 0.14, 0.19 in r²SCAN+rVV10, roughly, and 0.00, 0.04, 0.09, 0.10 on PET-MAD."}, "top": {"outermost_cations_to_the_electrode's_first_plane_A": 2.55, "that_plane's_buckling_A": 0.4, "outermost_non-metals'_heights_beyond_those_cations_A": {"O": [0.16, 0.29, 0.76, 0.81, 0.86, 0.94]}, "contacts_from_the_film_to_the_electrode": [{"pair": "O–Mo", "per_nm2": 12.4, "shortest_and_mean_A": [2.15, 2.23]}, {"pair": "Zr–Mo", "per_nm2": 14.8, "shortest_and_mean_A": [2.69, 3.23]}, {"pair": "Hf–Mo", "per_nm2": 12.4, "shortest_and_mean_A": [2.98, 3.23]}], "the_film_is_reconstructed_here": "Its atoms under the outermost cations lie up to 0.5 Å from the bulk's sites.", "Bader_charge_of_the_electrode's_nearer_half_e_per_nm2": 0.64, "outermost_non-metals'_mean_Bader_charges_e": {"O": -1.29}, "search": "PET-MAD relaxed 192 structures, and DFT tried 4. In J/m² over the chosen one they had 0.08, 0.19, 0.00, 0.01 in r²SCAN+rVV10, roughly, and -0.05, -0.02, 0.00, 0.02 on PET-MAD."}}, "r²SCAN+rVV10_structure": {"formula": "O96Hf24Zr24Mo55", "cell_A": [[5.298, 0.0, 0.0], [0.005, 15.256, 0.0], [1.531, 3.11, 31.327]], "only_these_atoms_are_printed": "those from 0.7 Å inside the outermost cations' planes to 3.7 Å outside", "atoms_x_y_z_A": "Mo 3.45 13.30 -2.91; Mo 0.71 14.85 -2.90; Mo 2.15 6.41 -2.87; Mo 4.98 5.08 -2.83; Mo 3.92 10.73 -2.81; Mo 2.46 3.58 -2.72; Mo 0.99 12.01 -2.70; Mo 1.55 9.45 -2.70; Mo 3.05 0.82 -2.67; Mo 4.41 7.74 -2.65; Mo 5.26 2.16 -2.64; O 1.35 5.05 -1.47; O 4.20 3.76 -1.34; O 3.43 9.27 -1.33; O 0.74 13.61 -1.20; O 3.37 14.46 -1.16; O 0.65 8.45 -1.13; Hf 5.12 15.14 -0.05; Zr 2.48 7.74 -0.03; Zr 2.46 12.84 -0.03; Hf 5.13 10.11 -0.01; Zr 2.62 2.55 0.02; Hf 5.19 5.06 0.09; O 0.83 1.59 0.63; O 3.46 6.06 0.68; Hf 5.20 7.41 17.24; Hf 5.21 12.54 17.37; Zr 2.58 10.22 17.40; Hf 0.14 2.73 17.42; Zr 2.77 0.19 17.55; O 2.12 2.16 17.58; Zr 2.74 4.93 17.59; O 4.71 0.90 17.72; O 1.66 6.67 18.19; O 1.79 11.93 18.24; O 4.51 5.77 18.29; O 4.42 10.81 18.37; Mo 2.14 2.64 19.80; Mo 1.35 8.15 19.88; Mo 4.45 4.07 19.89; Mo 3.02 12.57 19.91; Mo 0.74 10.94 19.92; Mo 4.95 1.22 19.94; Mo 3.73 9.49 19.98; Mo 4.15 6.92 20.06; Mo 1.56 5.43 20.06; Mo 0.07 13.83 20.11; Mo 2.52 15.07 20.20"}}, "run_times": ["r²SCAN+rVV10 relaxation of the film's bulk crystal in VASP, 2 runs (12 atoms): 974 to 1,108 s each on 32 vCPUs (AMD EPYC).", "r²SCAN+rVV10, PBEsol, LDA, RPBE, TASK band edges of the film's bulk crystal in VASP (12 atoms): 181 s on 32 vCPUs (AMD EPYC).", "HSE06 band edges of the film's bulk crystal in VASP (12 atoms): 2,941 s on 32 vCPUs (AMD EPYC).", "r²SCAN+rVV10 Berry phases and PBEsol optical permittivity of the film's bulk crystal in VASP (12 atoms): 1,072 s on 32 vCPUs (AMD EPYC).", "r²SCAN+rVV10 relaxation of an electrode's bulk crystal in VASP (2 atoms): 164 s on 16 vCPUs (AMD EPYC).", "search for an interface's structure with the learned potential PET-MAD, 2 runs (127 atoms): 762 to 888 s each on 32 vCPUs (AMD EPYC).", "first relaxation of a capacitor with the learned potential PET-MAD, 8 runs (163 to 199 atoms): 15 to 77 s each on 8 vCPUs (AMD EPYC).", "r²SCAN+rVV10 relaxation of a capacitor in VASP, with steps from PET-MAD, 8 runs (163 to 199 atoms): 2,175 to 4,935 s each on 32 vCPUs (AMD EPYC).", "r²SCAN+rVV10 single point of a capacitor in VASP, with Bader charges by critic2 (199 atoms): 1,868 s on 32 vCPUs (AMD EPYC).", "PBEsol, LDA, RPBE single points of a capacitor in VASP (199 atoms): 1,995 s on 32 vCPUs (AMD EPYC).", "PBEsol single point of a capacitor in VASP (199 atoms): 1,598 s on 32 vCPUs (AMD EPYC).", "r²SCAN+rVV10 single point of a capacitor with spin in VASP (199 atoms): 5,478 s on 32 vCPUs (AMD EPYC).", "TASK single point of a capacitor in VASP (199 atoms): 2,166 s on 32 vCPUs (AMD EPYC).", "r²SCAN+rVV10 band edges and Berry phase of a crystal that repeats the film's middle in VASP (12 atoms): 89 s on 32 vCPUs (AMD EPYC)."]}